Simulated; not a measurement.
{"material": "amorphous Hf₀.₉Mg₀.₁O₁.₃₈N₀.₃₅ on SiGe", "family": "amorphous insulators on silicon, germanium and other cubic channels", "design": {"channel": "SiGe", "host": "Hf", "guest": "Mg", "share": 0.1, "nitrogen": 0.2}, "what": "one periodic stack of partly crystallised Hf₀.₉Mg₀.₁O₁.₃₈N₀.₃₅ and SiGe(001), with two interfaces", "formula": "Hf40Mg4Ge44N18O73Si44", "method": "A stack is periodic, with two abrupt interfaces on SiGe(001), and has no native oxide, interlayer, hydrogen or fixed charge. The insulator has just enough extra anions to take the electrons of the faces' cut bonds. The channel is an unstrained, ordered cell of eight atoms, and not a random alloy. The insulator was melted and quenched between the faces by the learned potential PET-MAD, with every mass set to 25 u, under restraints that keep the channel whole, its back bonds free of anions, the anions apart and the film unpolarised. Then r²SCAN relaxed it for up to about eight steps at one k-point, with the channel's inner planes held, and lined up the two sides by the potentials at their atoms. The insulator's edges are medians over 6 cells of the glass alone, which PET-MAD quenched and r²SCAN relaxed. They are from PBE0 with 1/ε∞ of exact exchange, in one snapshot of PET-MAD's zero-point and 300 K vibrations. The channel's edges are HSE06's at r²SCAN's lattice, with the valence edge raised as spin–orbit coupling raises r²SCAN's. The code is our DFT code, but for the channel's lattice and spin–orbit shift and the glass's ε∞, which are VASP's.", "check_against_measurements": {"summary": "This method failed its check, against internal photoemission from one group on 12 channels and photoemission from seven groups on silicon. Between channels, a change in the insulator's conduction edge over the channel's valence edge was 0.68 eV off (root mean square), where 0.5 was allowed and predicting no change gives 0.70. A change of insulator was 0.69 eV off for electrons, against 0.64, and 0.87 for holes, against 0.92. Without silica, both were about twice as far off as predicting no change. Against internal photoemission, the conduction edges of insulators other than silica lay 0.5 eV too low on silicon, on average, and 0.5 eV too high on germanium. Barriers for holes were 0.7 eV too high on average, and Al₂O₃'s and HfO₂'s on silicon 0.9 to 2.3 eV too high. Nine of the alloy channels weren't compared, SiGe among them. The channel's gap, which the barrier for electrons subtracts, is unchecked, as are the density, the permittivity and the bonds.", "properties": {}}, "caveats": ["The potential feels no long-range field, and it sets where the ions near the interface end up, and so the interface's dipole. Melting eight pairs again in r²SCAN moved their mean barriers by up to 0.7 eV, and the standard errors leave that out.", "A stack has a gap if r²SCAN gives it over 0.3 eV at its one k-point. The others are averaged in, and the mean is unsound if they are the majority.", "By our own rule, a cell is partly crystallised if its cations' strongest Bragg peak is over half a perfect crystal's. Glassy ones have 0.15 to 0.4 of it, and some lie between.", "The hybrid's gaps of these glasses can miss those of real films by about 2 eV either way. Silica's is 9.9 eV against a measured 8.9 (Afanas'ev and Stesmans, 2000)."], "this_stack": {"electron_barrier_ev": 1.263, "hole_barrier_ev": 2.612, "r2scan_gap_at_one_k_point_ev": 1.008}, "mean_of_all_stacks": {"electron_barrier_ev": 1.628, "hole_barrier_ev": 2.249, "percent_with_a_gap": 70.0}, "partly_crystallised": true, "strongest_bragg_peak_of_the_cations": 0.501, "mean_atom_of_the_channel_faces": {"bonds_to_insulator_anions": 2.0, "bonds_to_insulator_cations": 0.0, "bonds_along_the_face": 0.0, "share_with_under_four_bonds": 0.062}, "largest_force_left_ev_angstrom": 0.086, "quench_ps": 13.8, "structure_from_learned_potential": {"lattice_angstrom": [[11.106, 0.0, 0.0], [0.0, 11.106, 0.0], [0.0, 0.0, 29.648]], "sites_fractional": [["Si", 0.0039, 0.9616, 0.4744], ["Ge", 0.2752, 0.2671, 0.464], ["Si", 0.9776, 0.4943, 0.4686], ["Ge", 0.2876, 0.7801, 0.4742], ["Si", 0.4825, 0.0055, 0.4793], ["Ge", 0.784, 0.2663, 0.4637], ["Si", 0.5125, 0.4614, 0.4662], ["Ge", 0.7799, 0.7779, 0.4645], ["Si", 0.1233, 0.3849, 0.4249], ["Ge", 0.3862, 0.1206, 0.4195], ["Si", 0.1299, 0.8625, 0.4228], ["Ge", 0.401, 0.6269, 0.429], ["Si", 0.6365, 0.3659, 0.4151], ["Ge", 0.9042, 0.115, 0.4254], ["Si", 0.6206, 0.892, 0.4282], ["Ge", 0.8788, 0.6252, 0.4181], ["Si", 0.0106, 0.2527, 0.3764], ["Ge", 0.247, 0.9989, 0.3759], ["Si", 0.0065, 0.7487, 0.3739], ["Ge", 0.2546, 0.5101, 0.3788], ["Si", 0.5046, 0.2467, 0.3725], ["Ge", 0.7516, 0.0077, 0.3784], ["Si", 0.5106, 0.7567, 0.3781], ["Ge", 0.7491, 0.504, 0.3722], ["Si", 0.1223, 0.125, 0.3278], ["Ge", 0.3778, 0.375, 0.3278], ["Si", 0.1223, 0.625, 0.3278], ["Ge", 0.3778, 0.875, 0.3278], ["Si", 0.6223, 0.125, 0.3278], ["Ge", 0.8778, 0.375, 0.3278], ["Si", 0.6223, 0.625, 0.3278], ["Ge", 0.8778, 0.875, 0.3278], ["Si", 0.0027, 0.0, 0.281], ["Ge", 0.2472, 0.25, 0.281], ["Si", 0.0027, 0.5, 0.281], ["Ge", 0.2472, 0.75, 0.281], ["Si", 0.5027, 0.0, 0.281], ["Ge", 0.7472, 0.25, 0.281], ["Si", 0.5027, 0.5, 0.281], ["Ge", 0.7472, 0.75, 0.281], ["Si", 0.1223, 0.375, 0.2341], ["Ge", 0.3778, 0.125, 0.2341], ["Si", 0.1223, 0.875, 0.2341], ["Ge", 0.3778, 0.625, 0.2341], ["Si", 0.6223, 0.375, 0.2341], ["Ge", 0.8778, 0.125, 0.2341], ["Si", 0.6223, 0.875, 0.2341], ["Ge", 0.8778, 0.625, 0.2341], ["Si", 0.0027, 0.25, 0.1873], ["Ge", 0.2472, 0.0, 0.1873], ["Si", 0.0027, 0.75, 0.1873], ["Ge", 0.2472, 0.5, 0.1873], ["Si", 0.5027, 0.25, 0.1873], ["Ge", 0.7472, 0.0, 0.1873], ["Si", 0.5027, 0.75, 0.1873], ["Ge", 0.7472, 0.5, 0.1873], ["Si", 0.1223, 0.125, 0.1405], ["Ge", 0.3778, 0.375, 0.1405], ["Si", 0.1223, 0.625, 0.1405], ["Ge", 0.3778, 0.875, 0.1405], ["Si", 0.6223, 0.125, 0.1405], ["Ge", 0.8778, 0.375, 0.1405], ["Si", 0.6223, 0.625, 0.1405], ["Ge", 0.8778, 0.875, 0.1405], ["Si", 0.0017, 0.0044, 0.0931], ["Ge", 0.2478, 0.2499, 0.0929], ["Si", 0.9979, 0.5093, 0.0934], ["Ge", 0.2419, 0.7465, 0.0928], ["Si", 0.5049, 0.0092, 0.0936], ["Ge", 0.7445, 0.2518, 0.0914], ["Si", 0.4927, 0.5076, 0.0917], ["Ge", 0.7476, 0.7529, 0.0912], ["Si", 0.1107, 0.3734, 0.0505], ["Ge", 0.397, 0.1475, 0.0463], ["Si", 0.1233, 0.8797, 0.0479], ["Ge", 0.3606, 0.6247, 0.0405], ["Si", 0.6178, 0.3881, 0.0465], ["Ge", 0.881, 0.1283, 0.0442], ["Si", 0.6207, 0.8852, 0.0461], ["Ge", 0.8918, 0.6462, 0.0424], ["Si", 0.9734, 0.2828, 0.0008], ["Ge", 0.2807, 0.9902, 0.0113], ["Si", 0.994, 0.7973, 0.9916], ["Ge", 0.2091, 0.4813, 0.9909], ["Si", 0.5253, 0.2683, 0.9909], ["Ge", 0.7654, 0.9964, 0.9948], ["Si", 0.4766, 0.7787, 0.0035], ["Ge", 0.7644, 0.5002, 0.0035], ["O", 0.9635, 0.7618, 0.7753], ["O", 0.8143, 0.4837, 0.5721], ["O", 0.4573, 0.7144, 0.6612], ["O", 0.482, 0.634, 0.575], ["Hf", 0.5517, 0.0732, 0.7085], ["O", 0.8897, 0.8929, 0.699], ["Hf", 0.2643, 0.0403, 0.5383], ["N", 0.8634, 0.3793, 0.9854], ["O", 0.2472, 0.0136, 0.9081], ["O", 0.2964, 0.5883, 0.8986], ["Hf", 0.6181, 0.1796, 0.9083], ["O", 0.1816, 0.8566, 0.6688], ["N", 0.0065, 0.0317, 0.7987], ["N", 0.58, 0.4421, 0.5171], ["Hf", 0.9287, 0.4451, 0.9238], ["Hf", 0.6057, 0.039, 0.5881], ["Hf", 0.3887, 0.9383, 0.79], ["O", 0.9824, 0.647, 0.6802], ["Hf", 0.4039, 0.9194, 0.9087], ["O", 0.3795, 0.3742, 0.5945], ["O", 0.0625, 0.2766, 0.7964], ["O", 0.7579, 0.0514, 0.9357], ["Hf", 0.2891, 0.2737, 0.6896], ["O", 0.7066, 0.0556, 0.7574], ["N", 0.5226, 0.3284, 0.937], ["Hf", 0.8363, 0.8185, 0.5622], ["O", 0.2128, 0.6376, 0.725], ["Hf", 0.1222, 0.6481, 0.8969], ["O", 0.7552, 0.1288, 0.8503], ["O", 0.8824, 0.3895, 0.4864], ["O", 0.878, 0.8796, 0.9796], ["N", 0.2439, 0.8725, 0.7587], ["Hf", 0.9479, 0.1829, 0.8359], ["O", 0.5202, 0.8797, 0.6012], ["O", 0.6019, 0.4571, 0.6094], ["O", 0.0701, 0.7593, 0.9466], ["O", 0.4039, 0.3641, 0.475], ["O", 0.4603, 0.9103, 0.7203], ["O", 0.0907, 0.7857, 0.8495], ["O", 0.6017, 0.1471, 0.9776], ["O", 0.2506, 0.7304, 0.5327], ["Hf", 0.4009, 0.6691, 0.8421], ["Hf", 0.1411, 0.9724, 0.8535], ["O", 0.6627, 0.4164, 0.7877], ["O", 0.488, 0.7636, 0.8952], ["Hf", 0.2817, 0.4858, 0.7669], ["N", 0.737, 0.7112, 0.6139], ["O", 0.2322, 0.1448, 0.5994], ["O", 0.8007, 0.4615, 0.6715], ["O", 0.088, 0.5211, 0.9479], ["Hf", 0.83, 0.4656, 0.8166], ["O", 0.1891, 0.1055, 0.9848], ["Hf", 0.8698, 0.5781, 0.6274], ["O", 0.9136, 0.1433, 0.7123], ["O", 0.5493, 0.4618, 0.6879], ["O", 0.4898, 0.1095, 0.7771], ["N", 0.3649, 0.915, 0.4966], ["Hf", 0.3653, 0.7675, 0.5894], ["Hf", 0.3882, 0.4153, 0.8982], ["O", 0.7274, 0.7127, 0.5197], ["O", 0.6388, 0.2439, 0.7144], ["O", 0.2031, 0.4694, 0.5395], ["O", 0.171, 0.3472, 0.6431], ["Mg", 0.0074, 0.8185, 0.6561], ["Hf", 0.9034, 0.7524, 0.8429], ["Hf", 0.4352, 0.5193, 0.6327], ["Hf", 0.1885, 0.3186, 0.5745], ["Hf", 0.647, 0.5706, 0.5579], ["O", 0.1766, 0.128, 0.7], ["O", 0.2714, 0.3721, 0.9513], ["Hf", 0.7607, 0.9541, 0.8786], ["O", 0.102, 0.0109, 0.5117], ["N", 0.8088, 0.2279, 0.6237], ["N", 0.9151, 0.4866, 0.7586], ["O", 0.0032, 0.996, 0.629], ["O", 0.0705, 0.1342, 0.8812], ["Hf", 0.6742, 0.3335, 0.6546], ["O", 0.8366, 0.2722, 0.7871], ["O", 0.7796, 0.8847, 0.8102], ["N", 0.2681, 0.072, 0.8146], ["O", 0.3137, 0.8501, 0.8517], ["N", 0.5091, 0.0888, 0.5278], ["Hf", 0.6267, 0.6509, 0.9141], ["Hf", 0.479, 0.2865, 0.5466], ["Hf", 0.1726, 0.026, 0.6425], ["N", 0.8943, 0.8701, 0.4959], ["O", 0.1324, 0.4076, 0.725], ["O", 0.546, 0.0209, 0.8907], ["Hf", 0.5973, 0.5373, 0.7429], ["O", 0.0121, 0.5888, 0.5078], ["Hf", 0.8574, 0.3053, 0.5633], ["N", 0.9563, 0.5831, 0.8704], ["O", 0.0334, 0.2807, 0.9486], ["N", 0.6862, 0.6967, 0.7213], ["O", 0.7682, 0.6388, 0.8067], ["Hf", 0.1914, 0.1927, 0.9285], ["O", 0.9293, 0.9207, 0.8773], ["O", 0.7624, 0.5406, 0.9399], ["O", 0.878, 0.3453, 0.8703], ["O", 0.9792, 0.7424, 0.5923], ["O", 0.3279, 0.4634, 0.687], ["O", 0.5706, 0.2167, 0.6015], ["N", 0.2585, 0.6317, 0.6207], ["Mg", 0.1407, 0.7384, 0.7836], ["O", 0.0246, 0.269, 0.5566], ["Hf", 0.9782, 0.3146, 0.7412], ["N", 0.2892, 0.2225, 0.5236], ["Hf", 0.1257, 0.6124, 0.5607], ["O", 0.5686, 0.6912, 0.9742], ["Hf", 0.8462, 0.0676, 0.6547], ["O", 0.3427, 0.4115, 0.8291], ["O", 0.2347, 0.6144, 0.8139], ["O", 0.3252, 0.2417, 0.8848], ["Hf", 0.8709, 0.6519, 0.7352], ["Mg", 0.1576, 0.0492, 0.7589], ["O", 0.4191, 0.1588, 0.6764], ["N", 0.6643, 0.9932, 0.6612], ["O", 0.742, 0.7705, 0.8871], ["O", 0.5489, 0.2464, 0.8444], ["Hf", 0.6255, 0.8003, 0.6589], ["Hf", 0.6612, 0.2157, 0.7891], ["O", 0.0375, 0.5125, 0.6106], ["Hf", 0.1539, 0.527, 0.6666], ["N", 0.3832, 0.8827, 0.9766], ["Hf", 0.8702, 0.9768, 0.7578], ["O", 0.7754, 0.9785, 0.5804], ["O", 0.5226, 0.5455, 0.8733], ["O", 0.3329, 0.3034, 0.7552], ["O", 0.4999, 0.7952, 0.8055], ["O", 0.7489, 0.2209, 0.5199], ["Hf", 0.3722, 0.2239, 0.817], ["O", 0.271, 0.9269, 0.593], ["Hf", 0.3106, 0.7834, 0.7044], ["Mg", 0.6596, 0.7797, 0.7847], ["O", 0.4417, 0.5805, 0.7711]]}, "structure_after_r2scan": {"lattice_angstrom": [[11.106, 0.0, 0.0], [0.0, 11.106, 0.0], [0.0, 0.0, 29.648]], "sites_fractional": [["Si", 0.9995, 0.9576, 0.4746], ["Ge", 0.2654, 0.2631, 0.4637], ["Si", 0.9669, 0.4885, 0.468], ["Ge", 0.278, 0.7725, 0.4727], ["Si", 0.4727, 0.9966, 0.4799], ["Ge", 0.7741, 0.2614, 0.4627], ["Si", 0.5031, 0.4558, 0.466], ["Ge", 0.7763, 0.7746, 0.4649], ["Si", 0.1173, 0.3823, 0.4251], ["Ge", 0.3791, 0.116, 0.4204], ["Si", 0.123, 0.8584, 0.4225], ["Ge", 0.3949, 0.6231, 0.4288], ["Si", 0.629, 0.3638, 0.4151], ["Ge", 0.8992, 0.1129, 0.4261], ["Si", 0.618, 0.8878, 0.4291], ["Ge", 0.8725, 0.6224, 0.4178], ["Si", 0.0065, 0.25, 0.3762], ["Ge", 0.2428, 0.9939, 0.3753], ["Si", 0.0021, 0.7451, 0.3733], ["Ge", 0.2509, 0.5058, 0.3785], ["Si", 0.4994, 0.2426, 0.3726], ["Ge", 0.7492, 0.0042, 0.3781], ["Si", 0.5076, 0.7539, 0.3781], ["Ge", 0.7447, 0.4995, 0.3716], ["Si", 0.1223, 0.125, 0.3278], ["Ge", 0.3778, 0.375, 0.3278], ["Si", 0.1223, 0.625, 0.3278], ["Ge", 0.3778, 0.875, 0.3278], ["Si", 0.6223, 0.125, 0.3278], ["Ge", 0.8778, 0.375, 0.3278], ["Si", 0.6223, 0.625, 0.3278], ["Ge", 0.8778, 0.875, 0.3278], ["Si", 0.0027, 0.0, 0.281], ["Ge", 0.2472, 0.25, 0.281], ["Si", 0.0027, 0.5, 0.281], ["Ge", 0.2472, 0.75, 0.281], ["Si", 0.5027, 0.0, 0.281], ["Ge", 0.7472, 0.25, 0.281], ["Si", 0.5027, 0.5, 0.281], ["Ge", 0.7472, 0.75, 0.281], ["Si", 0.1223, 0.375, 0.2341], ["Ge", 0.3778, 0.125, 0.2341], ["Si", 0.1223, 0.875, 0.2341], ["Ge", 0.3778, 0.625, 0.2341], ["Si", 0.6223, 0.375, 0.2341], ["Ge", 0.8778, 0.125, 0.2341], ["Si", 0.6223, 0.875, 0.2341], ["Ge", 0.8778, 0.625, 0.2341], ["Si", 0.0027, 0.25, 0.1873], ["Ge", 0.2472, 0.0, 0.1873], ["Si", 0.0027, 0.75, 0.1873], ["Ge", 0.2472, 0.5, 0.1873], ["Si", 0.5027, 0.25, 0.1873], ["Ge", 0.7472, 0.0, 0.1873], ["Si", 0.5027, 0.75, 0.1873], ["Ge", 0.7472, 0.5, 0.1873], ["Si", 0.1223, 0.125, 0.1405], ["Ge", 0.3778, 0.375, 0.1405], ["Si", 0.1223, 0.625, 0.1405], ["Ge", 0.3778, 0.875, 0.1405], ["Si", 0.6223, 0.125, 0.1405], ["Ge", 0.8778, 0.375, 0.1405], ["Si", 0.6223, 0.625, 0.1405], ["Ge", 0.8778, 0.875, 0.1405], ["Si", 0.0013, 0.0023, 0.0933], ["Ge", 0.2494, 0.2478, 0.093], ["Si", 0.9979, 0.5073, 0.0931], ["Ge", 0.2421, 0.7444, 0.0929], ["Si", 0.5054, 0.0083, 0.0939], ["Ge", 0.7436, 0.2511, 0.0916], ["Si", 0.4908, 0.506, 0.0919], ["Ge", 0.7476, 0.7518, 0.0916], ["Si", 0.106, 0.3645, 0.0507], ["Ge", 0.3947, 0.1413, 0.0456], ["Si", 0.1203, 0.8743, 0.0482], ["Ge", 0.3574, 0.6194, 0.04], ["Si", 0.6111, 0.3826, 0.0465], ["Ge", 0.8747, 0.1208, 0.0441], ["Si", 0.6171, 0.8797, 0.0466], ["Ge", 0.8869, 0.6398, 0.0417], ["Si", 0.9668, 0.2746, 0.0018], ["Ge", 0.2782, 0.9824, 0.0124], ["Si", 0.9902, 0.7892, 0.9931], ["Ge", 0.1999, 0.4668, 0.9896], ["Si", 0.5238, 0.2574, 0.9914], ["Ge", 0.7593, 0.987, 0.9951], ["Si", 0.4735, 0.7729, 0.004], ["Ge", 0.7586, 0.492, 0.0045], ["O", 0.95, 0.7422, 0.7741], ["O", 0.7998, 0.4743, 0.5723], ["O", 0.4471, 0.6974, 0.6635], ["O", 0.4699, 0.6295, 0.5748], ["Hf", 0.5383, 0.061, 0.7086], ["O", 0.8732, 0.8793, 0.6976], ["Hf", 0.2626, 0.0362, 0.5379], ["N", 0.857, 0.371, 0.9872], ["O", 0.232, 0.9959, 0.9079], ["O", 0.2813, 0.57, 0.8971], ["Hf", 0.6095, 0.1634, 0.9079], ["O", 0.1649, 0.8507, 0.6688], ["N", 0.9918, 0.0118, 0.7986], ["N", 0.567, 0.4379, 0.5175], ["Hf", 0.9158, 0.4308, 0.924], ["Hf", 0.587, 0.0303, 0.5898], ["Hf", 0.3749, 0.9217, 0.7891], ["O", 0.9701, 0.6342, 0.6802], ["Hf", 0.389, 0.9024, 0.9084], ["O", 0.3655, 0.3688, 0.5944], ["O", 0.052, 0.255, 0.795], ["O", 0.7456, 0.0286, 0.9349], ["Hf", 0.2765, 0.2603, 0.6872], ["O", 0.6925, 0.0416, 0.7569], ["N", 0.5087, 0.3095, 0.937], ["Hf", 0.8247, 0.8137, 0.5621], ["O", 0.2007, 0.6264, 0.7234], ["Hf", 0.109, 0.635, 0.8976], ["O", 0.7413, 0.1119, 0.8501], ["O", 0.8716, 0.3844, 0.4858], ["O", 0.8754, 0.8729, 0.9813], ["N", 0.2306, 0.8581, 0.7577], ["Hf", 0.9355, 0.1652, 0.8352], ["O", 0.5006, 0.8714, 0.6032], ["O", 0.5892, 0.4547, 0.6101], ["O", 0.0643, 0.7488, 0.9479], ["O", 0.3961, 0.3572, 0.4754], ["O", 0.448, 0.8972, 0.7194], ["O", 0.0773, 0.7679, 0.8486], ["O", 0.6108, 0.1433, 0.979], ["O", 0.2362, 0.7195, 0.5307], ["Hf", 0.386, 0.6513, 0.8412], ["Hf", 0.1282, 0.9545, 0.8529], ["O", 0.6484, 0.3989, 0.7881], ["O", 0.4701, 0.7454, 0.8958], ["Hf", 0.2701, 0.4708, 0.7649], ["N", 0.7244, 0.7045, 0.6142], ["O", 0.2239, 0.1384, 0.5995], ["O", 0.7841, 0.4553, 0.6722], ["O", 0.0765, 0.5082, 0.9483], ["Hf", 0.8152, 0.448, 0.8171], ["O", 0.1874, 0.0948, 0.9843], ["Hf", 0.8553, 0.5681, 0.627], ["O", 0.9017, 0.1279, 0.7125], ["O", 0.5315, 0.4433, 0.6881], ["O", 0.4763, 0.0963, 0.7769], ["N", 0.3585, 0.9018, 0.4975], ["Hf", 0.3483, 0.7587, 0.5863], ["Hf", 0.3762, 0.397, 0.8966], ["O", 0.7192, 0.7077, 0.5197], ["O", 0.6277, 0.2313, 0.7137], ["O", 0.1865, 0.4618, 0.5392], ["O", 0.1553, 0.3374, 0.6426], ["Mg", 0.9931, 0.8066, 0.6556], ["Hf", 0.8907, 0.735, 0.8415], ["Hf", 0.4227, 0.5131, 0.6333], ["Hf", 0.1719, 0.3115, 0.5741], ["Hf", 0.6343, 0.5662, 0.558], ["O", 0.1642, 0.115, 0.6979], ["O", 0.26, 0.3578, 0.9502], ["Hf", 0.7453, 0.9345, 0.8771], ["O", 0.0997, 0.0066, 0.511], ["N", 0.7984, 0.2214, 0.6243], ["N", 0.9012, 0.4689, 0.7595], ["O", 0.9841, 0.9854, 0.6269], ["O", 0.0549, 0.116, 0.8811], ["Hf", 0.6577, 0.3222, 0.6536], ["O", 0.8243, 0.2567, 0.7874], ["O", 0.7649, 0.8678, 0.8089], ["N", 0.2541, 0.0554, 0.8138], ["O", 0.2993, 0.8338, 0.8506], ["N", 0.4859, 0.0797, 0.5297], ["Hf", 0.6127, 0.6359, 0.9136], ["Hf", 0.4638, 0.2838, 0.5459], ["Hf", 0.1541, 0.0155, 0.6396], ["N", 0.8892, 0.8671, 0.497], ["O", 0.1169, 0.3965, 0.7245], ["O", 0.5286, 0.008, 0.8927], ["Hf", 0.5861, 0.5186, 0.7421], ["O", 0.9952, 0.5826, 0.5081], ["Hf", 0.8423, 0.2965, 0.5626], ["N", 0.9422, 0.5684, 0.8716], ["O", 0.0224, 0.2658, 0.9493], ["N", 0.6728, 0.6803, 0.7209], ["O", 0.7547, 0.6201, 0.806], ["Hf", 0.1775, 0.1763, 0.9274], ["O", 0.9129, 0.8992, 0.8773], ["O", 0.7484, 0.527, 0.9409], ["O", 0.8667, 0.3282, 0.871], ["O", 0.9652, 0.7324, 0.5924], ["O", 0.3126, 0.4519, 0.686], ["O", 0.5593, 0.2128, 0.601], ["N", 0.244, 0.6274, 0.6207], ["Mg", 0.1277, 0.7222, 0.7816], ["O", 0.009, 0.2589, 0.5564], ["Hf", 0.9665, 0.2994, 0.7408], ["N", 0.2756, 0.2204, 0.5236], ["Hf", 0.1093, 0.6049, 0.56], ["O", 0.5664, 0.6903, 0.9737], ["Hf", 0.8316, 0.0596, 0.6541], ["O", 0.3286, 0.3954, 0.8276], ["O", 0.223, 0.5994, 0.8116], ["O", 0.3083, 0.2262, 0.8831], ["Hf", 0.8568, 0.6315, 0.7345], ["Mg", 0.1429, 0.0357, 0.7574], ["O", 0.4094, 0.1474, 0.675], ["N", 0.6511, 0.9845, 0.6608], ["O", 0.7243, 0.7523, 0.8849], ["O", 0.535, 0.2312, 0.8448], ["Hf", 0.6113, 0.7889, 0.6597], ["Hf", 0.6483, 0.2008, 0.7894], ["O", 0.0238, 0.5034, 0.61], ["Hf", 0.1391, 0.5167, 0.666], ["N", 0.3795, 0.8761, 0.9771], ["Hf", 0.8553, 0.9611, 0.7566], ["O", 0.7542, 0.9715, 0.5788], ["O", 0.5091, 0.5285, 0.8733], ["O", 0.3174, 0.2874, 0.7532], ["O", 0.4857, 0.7779, 0.8054], ["O", 0.7334, 0.2157, 0.5186], ["Hf", 0.357, 0.2084, 0.8153], ["O", 0.2537, 0.9183, 0.5914], ["Hf", 0.2958, 0.7721, 0.7022], ["Mg", 0.6453, 0.7602, 0.7842], ["O", 0.4319, 0.5615, 0.7704]]}, "definitions": "The barrier for holes is the channel's valence edge less the insulator's, and that for electrons is the insulator's conduction edge less the channel's. By our own rule, the glass's valence edge passes over one filled level for every 20 anions, which in oxides usually puts it 0.2 to 0.7 eV under the highest, and with nitrogen can put it further. Its conduction edge passes over up to as many empty levels that are spread over fewer than ten atoms.", "run_times": ["r²SCAN and HSE06 on the channel's crystal in our DFT code (8 atoms): 40 s on 16 vCPUs (AMD EPYC).", "melt, quench and vibrations of the glass with PET-MAD, 6 runs (109 atoms): 1,259 to 2,112 s each on 4 vCPUs (AMD EPYC, Intel Xeon).", "r²SCAN relaxation of the glass in our DFT code, 6 runs (109 atoms): 216 to 1,172 s each on 16 vCPUs (AMD EPYC, Intel Xeon).", "levels of the glass in our DFT code, once with HSE06 and twice with dielectric-dependent PBE0, 6 runs (109 atoms): 766 to 1,844 s each on 16 vCPUs (Intel Xeon).", "melt and quench of the insulator on the channel with PET-MAD, 10 runs (223 atoms): 515 to 1,084 s each on 16 vCPUs (AMD EPYC, Intel Xeon).", "r²SCAN relaxation of the stack in our DFT code, 10 runs (223 atoms): 177 to 612 s each on 16 vCPUs (AMD EPYC, Intel Xeon)."]}